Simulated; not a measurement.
{"formula": "Ba2Ge2Te5", "space_group": "Pna2_1", "property": "point defect", "of": {"defect": "Te vacancy", "site": ["Te", "4a", 0.0811, 0.7013, 0.5549]}, "method": {"name": "HSE06 supercell at one k-point, with the atoms held where r²SCAN+rVV10 left them after a search in PBEsol, and corrected for its size", "program": "VASP 6.6.1, with our DFT code for the band gap and the permittivities, and pydefect 0.10.1 for the correction", "known_error": "Seven anion vacancies' levels were 0.5 eV from measured ones on average."}, "notes": ["Charges from +2 to −2 were calculated, in a supercell of 72 atoms whose images lie 13.6 Å apart. There, at one mean-value k-point, away from Γ, VASP relaxed eleven defect structures with PBEsol, and then, with r²SCAN+rVV10, the best at each charge that the defect held. A relaxation stops, often at its first step in the second functional, once it is predicted to gain under 4 meV more in the first or 8 meV in the second, and that gain is counted. One that runs out of steps may have up to 50 meV left. The size correction (after Kumagai and Oba) uses a static permittivity of 13.5 to 14.6 by axis. Of three sites it is on the one that is lowest at a charge of 0, by 0.30 and 0.46 eV in PBEsol. Its other charges were started only there, and on another site its levels may differ. Of the five sites that Te has, only three were calculated.", "Only the nearest neighbours are listed, so longer bonds may be left out.", "The remaining notes are on the crystal's structure and ground state.", "Without spin–orbit coupling, a narrow gap in r²SCAN+rVV10 of a compound of Sb, Te, Hg or Tl can be too wide as well as too narrow."], "caution": "Some of these results are doubtful; see the notes after them.", "structure": {"cell": {"a": 13.426, "b": 9.211, "c": 9.993}, "sites": [["Ba", "4a", 0.1658, 0.1044, 0], ["Ba", "4a", 0.181, 0.0613, 0.4829], ["Ge", "4a", 0.0223, 0.3213, 0.6901], ["Ge", "4a", 0.0634, 0.5246, 0.3563], ["Te", "4a", 0.0044, 0.9545, 0.2382], ["Te", "4a", 0.0551, 0.6774, 0.9483], ["Te", "4a", 0.0811, 0.7013, 0.5549], ["Te", "4a", 0.2116, 0.3766, 0.2624], ["Te", "4a", 0.2151, 0.3441, 0.7178]], "relaxed_in": "r²SCAN+rVV10", "starting_structure": "a calculated one from the Materials Project"}, "values": {"host_band_gap_eV": 1.35, "stable_charges": [2, 0], "further_charges_may_be_stable": true, "transition_levels": [{"charges": "+2/0", "above_valence_band_eV": 0.5, "below_conduction_band_eV": 0.84}]}, "ground_state": {"method": "r²SCAN+rVV10", "program": "our DFT code", "energy_above_hull_meV_per_atom": 0, "magnetic_order": "none"}, "notes_on_the_results": {"notes": ["From another starting structure this defect rearranged the whole cell, so a lower form exists, its energies are upper limits, and its levels may be wrong.", "VASP then ran HSE06 on three of the defect's structures and on the perfect cell, with the atoms held. Those are the states that were stable in r²SCAN or might become so, and the hybrid hasn't tested any other charge. The valence-band top is the perfect cell's highest level, moved by r²SCAN's step from its k-point to the true top, and the gap of 1.3 eV is HSE06's by our DFT code. These values leave out spin–orbit coupling, which narrows the ground state's gap by 0.04 eV.", "As the Fermi level rises through the gap, the defect's charge seems to go from +2 to 0. (+2/0) lies 0.50 eV above the valence-band top and 0.84 eV below the conduction-band bottom. It takes more than one electron at once (negative U), and there the charge +1 lies 0.52 eV higher. No negative state was found to be stable in the gap.", "Counting from the valence-band top, the study from r²SCAN+rVV10's energies, in the same gap, has (+2/0) at 0.42 eV.", "At a charge of 0, its nearest Ge (at first 2.58 Å away) moves about 0.35 Å inwards. At a charge of +2, one Ge atom nearby moves 1.4 Å away from the site, and then has 1 Ge at 2.47 Å and 3 Te at 2.55 to 2.71 Å.", "The study in r²SCAN has these doubts, which the hybrid hasn't tested. A separate search, for the crystal's doping limits, found this defect lower, with a formation energy at the valence-band top of 3.17 eV at a charge of −2, though perhaps on another site. So a stable charge or a level may be missing or wrong here.", "The remark that a lower form exists rests on a run at a charge of +4, beyond the charges that were calculated here. So a further charge may be stable, but that doesn't show a lower form at any of these."]}, "run_times": {"this_property": ["Our DFT code, r²SCAN single point (36 atoms, 8 k-points): 46 s on 4 vCPUs (AMD EPYC).", "Our DFT code, r²SCAN single point (36 atoms, 36 k-points): 34 s on 16 vCPUs (AMD EPYC).", "Our DFT code, r²SCAN single point with band energies, 4 runs (36 atoms, 8 k-points): from 39 s (bands at 14 k-points) to 1.8 min (bands at 53 k-points) on 16 vCPUs (AMD EPYC), summing to 4.3 min.", "Our DFT code, HSE06 single point with band energies (36 atoms, 4 k-points, bands at 3 k-points): 6.3 min on 32 vCPUs (Intel Xeon).", "Our DFT code, r²SCAN single point with band energies (36 atoms, 24 k-points, bands at 4 k-points): 44 s on 16 vCPUs (Intel Xeon).", "Our DFT code, r²SCAN DFPT Γ-point phonons, permittivity and Born charges with their ground state (36 atoms, 24 k-points, further k-points of its own for the field's response): 23 min on 16 vCPUs (Intel Xeon).", "pydefect, finite-size charge corrections, 11 runs: 2 to 3 s each on 4 vCPUs, summing to 28 s.", "Its runs, timed or not, include those on the perfect crystal, and the semilocal search for the defect's structures."]}}